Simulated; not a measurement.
{"formula": "Ca2NiCu3", "space_group": "P6_3/mmc", "property": "orbital make-up of the electronic states", "method": {"name": "r²SCAN, with Löwdin's projections of the states", "program": "our DFT code", "known_error": "In our tests on 61 crystals, our DFT code and VASP agreed within 0.05 eV on a centre and 1 point on a share nine times in ten, but another choice of orbitals often changes a share by 10 to 60% of itself, and typically moves a centre by 0.1 eV, or by 0.3 for an early metal's d and 0.7 for a metal's p."}, "notes": ["Our DFT code projects the states on free atoms' orbitals, made orthogonal by Löwdin's method, and our own script averages over energy, so counts and shares are approximate.", "A shell's centre is the mean energy of the middle 80% of its filled states, over all its element's atoms, and its marks are the means around their 10% and 90% points. Its count includes its share of the bonds, so a formally empty shell has one too.", "Energies are from the Fermi level, and states are counted down to −12 eV. A shell may have gaps between its marks, so its centre is a mean and needn't be a level. Weight in a distant band can pull a mark far out, and the centre too.", "Densities of states are of both spins, and are converged to about 5%, except beside narrow peaks and in dips. Those at the Fermi level are averaged over about 0.1 eV, so beside a steep edge they take in its tail.", "The empty d shell of Ca is projected on for the shares, and not for the counts.", "The d shell of Ca is wide enough to take in part of the neighbours' states, so its weight at the Fermi level can be too high."], "caution": "Some of these results are doubtful; see the notes after them.", "structure": {"cell": {"a": 5.17, "c": 8.571}, "sites": [["Ca", "4f", "1/3", "2/3", 0.0592], ["Ni", "2a", 0, 0, 0], ["Cu", "6h", 0.838, 0.676, 0.25]], "relaxed_in": "r²SCAN", "starting_structure": "a calculated one from the Alexandria database"}, "values": {"filled_shells": {"Ni 3d": {"electrons_per_atom": 9.1, "centre_eV": -1.37, "lower_mark_eV": -2.7, "upper_mark_eV": -0.7}, "Cu 3d": {"electrons_per_atom": 9.8, "centre_eV": -3.14, "lower_mark_eV": -3.9, "upper_mark_eV": -2.2}}, "states_at_the_fermi_level_per_eV_per_atom": 0.52, "mean_states_per_eV_per_atom_in_ranges_from_the_fermi_level": {"−1.5 to 0 eV": 1.07, "−0.3 to 0 eV": 0.47, "0 to 0.3 eV": 0.57, "0 to 1.5 eV": 0.53}, "shares_at_the_fermi_level_percent": {"Ca 3d": 27, "Ni 3d": 15, "Cu 3d": 12, "the rest": 46}, "states_at_the_fermi_level_per_eV_per_atom_of_its_element": {"Ca 3d": 0.42, "Ni 3d": 0.47, "Cu 3d": 0.13}}, "ground_state": {"method": "r²SCAN", "program": "our DFT code", "energy_above_hull_meV_per_atom": 36, "magnetic_order": "none"}, "notes_on_the_results": {"notes": ["Within 1.5 eV of the Fermi level the density of states, per eV and atom and averaged over about 0.1 eV, is highest (2.23) at −1.15 eV. It stays above half of that from −1.63 to −1.02 eV, which reaches beyond those 1.5 eV. Within 1.5 eV of the Fermi level it is lowest (0.40) at +0.30 eV.", "The rest of the states lies in shells that aren't named, such as most elements' outer s, or in no orbital, as between the atoms. At the Fermi level it is so large that the named shells are a poor description. Most metals' empty p shells aren't projected on, so their neighbours' counts and shares take in part of that weight."]}, "run_times": {"this_property": ["Our DFT code, r²SCAN single point with density of states, 2 runs (12 atoms, 256 k-points, 1,800-point k-mesh for the density of states): 19 to 24 s each on 16 vCPUs (AMD EPYC).", "Of these, the runs added for the analysis of the shells (methods run: r²SCAN) used 5.1 vCPU-minutes.", "Of these, the runs added for the analysis of the Fermi level (methods run: r²SCAN) used 6.4 vCPU-minutes.", "A calculation may also rest on runs that weren't added for it."]}}